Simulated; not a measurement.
{"formula": "Cs3Pr2TmS6", "space_group": "C2/m", "property": "band gap", "method": {"name": "HSE06, without phonons or spin–orbit coupling", "program": "our DFT code", "known_error": "In our tests on six semiconductors with 4f electrons in the core, HSE06's gap was narrower than the measured one, mostly an edge of absorption, by 0.35 eV on average and by up to 0.6."}, "notes": ["HSE06's band edges were sought on its k-mesh, at points where the ground state's bands lie at or near their edges, and where its own levels pointed to a narrower gap. So a place that symmetry doesn't fix is usually taken from those bands, and is only rough.", "Real 4f levels can lie within the gap, and absorb light below it.", "Coordinates of k are in the reciprocal axes of the conventional cell.", "The remaining notes are on the crystal's structure and ground state.", "Pr and Tm are calculated as trivalent, with their 4f electrons held in the core, so those moments and levels are left out. Their PAW files are pslibrary's, regenerated with an added f projector that was set by agreement with VASP.", "Tm's empty 4f level may really lie below the conduction band, and narrow the gap."], "structure": {"cell": {"a": 7.209, "b": 12.485, "c": 8.396, "beta": 106.63}, "sites": [["Cs", "2a", 0, 0, 0], ["Cs", "4g", 0, 0.3308, 0], ["Pr", "4h", 0, 0.1665, 0.5], ["Tm", "2d", 0, 0.5, 0.5], ["S", "4i", 0.2437, 0, 0.6873], ["S", "8j", 0.2216, 0.3406, 0.6862]], "relaxed_in": "r²SCAN+rVV10", "starting_structure": "a calculated one from the Alexandria database"}, "values": {"band_gap_eV": 3.0, "gap_type": "indirect", "valence_top_at": "Γ", "conduction_bottom_at": "zone-boundary point k = (0, 1, 0)", "least_direct_gap_eV": 3.27, "least_direct_gap_at": "near k = (0.5, 0.39, −0.5)"}, "ground_state": {"method": "r²SCAN+rVV10", "program": "our DFT code", "energy_above_hull_meV_per_atom": 10, "band_gap_eV": 2.4, "magnetic_order_without_4f_moments": "none"}, "run_times": {"this_property": ["Our DFT code, HSE06 single point with band energies (12 atoms, 30 k-points, bands at 7 k-points): 6.9 min on 16 vCPUs (Intel Xeon)."]}}